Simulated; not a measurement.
{"subject": "Diffusion of O as an interstitial, at charge 0, along the Σ7 (321)[-111] symmetric tilt boundary of Si (diamond)", "series": ["Interstitials diffusing along the Σ7 (321)[-111] symmetric tilt boundary of Si (diamond), in which the moving element or its charge changes", "Diffusion of O as an interstitial, at charge 0, along grain boundaries of Si (diamond), in which the boundary changes"], "method": "Plane-wave PAW r²SCAN, at a cutoff of 540 eV, with no spin–orbit coupling, zero-point energy, tunnelling or entropy. The periodic cell has 252 sites and one defect, 12.2 Å from its images. Its size is fixed, as are the atoms at its second boundary, 15.3 Å away. The perfect crystal's cell has 216 sites, and meshes that are about as dense. A learned potential proposed the defect's forms and the hops between them, some of several atoms at once, within about 4.5 Å of the boundary. An optimiser of ours then relaxed on r²SCAN's forces the forms that might be lowest, and the forms and saddles of the lowest routes, aiming at 0.03 eV/Å, on 3 k-points and with a Gaussian smearing of 0.01 eV. Those runs had no spin. Hops in which atoms pass from site to site in a ring round the cell were left out. Each relaxed hop was traced from end to end, in steps that move no atom by more than about 0.7 Å, so a short one may have no points but its ends and its top. No frequencies were calculated. Each energy is a single point on 3 k-points, with a search for lower electronic states, extrapolated from a smearing of 0.01 eV. In the hybrids that search is the program's lighter one. The other methods are such single points on r²SCAN's deciding structures, on 3 k-points, scaled to their own volume of Si: HSE06 (510 eV, lengths × 0.999), DD-PBE0 (510 eV, lengths × 1.0024) and PBEsol (510 eV, lengths × 0.9978). Lengths, charges and moments are r²SCAN's. DD-PBE0 is a dielectric-dependent hybrid, whose share of exact exchange, 0.085, is one over r²SCAN's electronic permittivity of the host. Levels are means over the k-points, counted from the perfect crystal's valence edge. One with little share near the defect is the host's. A route is a chain of hops that carries O on without end, at least partly along the named direction, and its migration barrier is its highest point over that defect's lowest form. Each migration barrier counts from the lowest state in its own cell, so where the boundary binds the mover it can have a higher one than the crystal and still carry more.", "known_errors": "In random cases with a gap, a second search, twice as hard and on another potential, changed the easiest direction's value by 0.14 eV on average (10% of the mean value), and by over 0.1 eV in 2 of 12, and the other direction's by 0.05 eV on average (3% of the mean value), and by over 0.1 eV in 1 of 10. In tests, mostly of metals' grain boundaries, a new search in a cell of about twice the area changed the easiest direction's value by 0.15 eV on average (8% of the mean value), and by over 0.1 eV in 7 of 12, and the other direction's by 0.13 eV on average (6% of the mean value), and by over 0.1 eV in 3 of 11. One ordered boundary or interface at 0 K isn't a real one, which is more disordered and has many routes.", "lab_check": "Too few measurements could be compared to pass or fail our migration barriers in semiconductors. The mean error of r²SCAN was 1.39 eV for 5 activation energies of guests in polycrystalline Si, two of them of one guest (51% of their size, with 4 of ours too low). A dopant's measured one includes the cost of forming the defect that carries it, which a migration barrier doesn't. Counted instead from the dopant on its site, as we did only afterwards, As's two values are 30 and 33% too low.", "clean_boundary": {"method": "r²SCAN", "crystal": "diamond", "sigma": 7, "disorientation_deg": 38.21, "energy_J_m2": 0.729, "excess_volume_A": 0.06, "work_of_separation_J_m2": 2.62, "roomiest_hole_radius_A": 2.76, "roomiest_hole_radius_in_the_bulk_A": 2.36, "repeat_in_coincidence_cells": 1, "found_by": "A search of 673 trials on interatomic potentials, ranked by the learned PET-MAD, varied the grains' slide, the boundary's number of atoms and its repeat, at the crystal's composition. r²SCAN relaxed the lowest candidates, and this is the lowest of those that ended soundly, or the simplest that ties with it."}, "gap_of_the_perfect_crystal_eV": {"r²SCAN": 0.77, "HSE06": 1.14, "DD-PBE0": 0.99, "PBEsol": 0.47}, "in_the_perfect_crystal": [{"defect": "O as an interstitial", "searched": {"PET-MAD": {"starts": 53, "forms": 3, "paths": 17}, "r²SCAN": {"forms": 1, "further_tops_looked_at": 1}}, "forms": [{"form": "A", "O": {"neighbours_A": {"Si": [1.61, 1.61]}, "next_atom_beyond_those_A": 3.01, "Voronoi_volume_A3": 18.9, "Bader_charge_e": -1.73}, "levels": {"r²SCAN": {"highest_filled": {"eV": -0.15, "share_near_the_defect": 0.03}, "lowest_empty": {"eV": 0.96, "share_near_the_defect": 0.04}}, "HSE06": {"highest_filled": {"eV": -0.15, "share_near_the_defect": 0.03}, "lowest_empty": {"eV": 1.33, "share_near_the_defect": 0.04}}}, "over_the_lowest_form_eV": {"r²SCAN": 0.0}}], "main_hops": [], "lowest_route_in_any_direction": "None was finished."}], "at_the_boundary": [{"defect": "O as an interstitial", "searched": {"PET-MAD": {"starts": 224, "forms": 102, "paths": 355}, "r²SCAN": {"forms": 46, "paths": 37, "further_tops_looked_at": 68}}, "forms": [{"form": "A", "O": {"height_A": 0.04, "neighbours_A": {"Si": [1.66, 1.66]}, "next_atom_beyond_those_A": 3.18, "Voronoi_volume_A3": 21.7}, "levels": {"r²SCAN": {"highest_filled": {"eV": -0.26, "share_near_the_defect": 0.01}, "lowest_empty": {"eV": 1.04, "share_near_the_defect": 0.01}}, "HSE06": {"highest_filled": {"eV": -0.25, "share_near_the_defect": 0.01}, "lowest_empty": {"eV": 1.42, "share_near_the_defect": 0.01}}}, "over_the_lowest_form_eV": {"r²SCAN": 0.0}}, {"form": "B", "O": {"height_A": 1.3, "neighbours_A": {"Si": [1.63, 1.65]}, "next_atom_beyond_those_A": 2.9, "Voronoi_volume_A3": 18.0}, "levels": {"r²SCAN": {"highest_filled": {"eV": -0.25, "share_near_the_defect": 0.02}, "lowest_empty": {"eV": 1.05, "share_near_the_defect": 0.04}}}, "over_the_lowest_form_eV": {"r²SCAN": 0.87}}, {"form": "C", "O": {"height_A": 0.07, "neighbours_A": {"Si": [1.65, 1.67]}, "next_atom_beyond_those_A": 2.68, "Voronoi_volume_A3": 17.1}, "levels": {"r²SCAN": {"highest_filled": {"eV": -0.24, "share_near_the_defect": 0.04}, "lowest_empty": {"eV": 1.04, "share_near_the_defect": 0.03}}}, "over_the_lowest_form_eV": {"r²SCAN": 1.5}}, {"form": "D", "O": {"height_A": 1.76, "neighbours_A": {"Si": [1.63, 1.64]}, "next_atom_beyond_those_A": 2.65, "Voronoi_volume_A3": 17.2}, "levels": {"r²SCAN": {"highest_filled": {"eV": -0.24, "share_near_the_defect": 0.03}, "lowest_empty": {"eV": 1.03, "share_near_the_defect": 0.06}}}, "over_the_lowest_form_eV": {"r²SCAN": 1.83}}, {"form": "E", "O": {"height_A": 0.02, "neighbours_A": {"Si": [1.68, 1.78]}, "next_atom_beyond_those_A": 2.7, "Voronoi_volume_A3": 15.6}, "host_atoms_well_off_their_sites": 1, "levels": {"r²SCAN": {"highest_filled": {"eV": -0.17, "share_near_the_defect": 0.19}, "lowest_empty": {"eV": 0.26, "share_near_the_defect": 0.12}}}, "over_the_lowest_form_eV": {"r²SCAN": 2.69}}], "main_hops": [{"hop": 1, "between_forms": ["A", "D"], "atoms_that_move_A": [["O", 2.56]], "O_at_the_top": {"height_A": 0.57, "neighbours_A": {"Si": [1.74, 1.75, 1.93]}, "next_atom_beyond_those_A": 2.97, "Voronoi_volume_A3": 15.3}, "levels": {"r²SCAN": {"highest_filled": {"eV": -0.23, "share_near_the_defect": 0.21}, "lowest_empty": {"eV": 0.83, "share_near_the_defect": 0.47}}}, "top_over_its_two_ends_eV": {"r²SCAN": [3.02, 1.19]}, "top_over_the_lowest_form_eV": {"r²SCAN": 3.02}}, {"hop": 2, "between_forms": ["E", "A"], "atoms_that_move_A": [["O", 1.99], ["Si", 1.06]], "O_at_the_top": {"height_A": 0.15, "neighbours_A": {"Si": [1.78, 1.82, 2.06]}, "next_atom_beyond_those_A": 2.89, "Voronoi_volume_A3": 15.9, "moment_muB": -0.09}, "levels": {"r²SCAN": {"highest_filled": {"eV": 0.09, "share_near_the_defect": 0.47}, "lowest_empty": {"eV": 0.62, "share_near_the_defect": 0.52}}}, "top": "A saddle that converged only to 0.13 eV/Å.", "top_over_its_two_ends_eV": {"r²SCAN": [0.45, 3.14]}, "top_over_the_lowest_form_eV": {"r²SCAN": 3.14}}, {"hop": 3, "between_forms": ["C", "B"], "atoms_that_move_A": [["O", 2.55]], "O_at_the_top": {"height_A": 0.42, "neighbours_A": {"Si": [1.73, 1.77, 2.15]}, "next_atom_beyond_those_A": 2.63, "Voronoi_volume_A3": 14.9}, "levels": {"r²SCAN": {"highest_filled": {"eV": -0.09, "share_near_the_defect": 0.42}, "lowest_empty": {"eV": 0.68, "share_near_the_defect": 0.45}}}, "top_over_its_two_ends_eV": {"r²SCAN": [1.89, 2.53]}, "top_over_the_lowest_form_eV": {"r²SCAN": 3.4}}, {"hop": 4, "between_forms": ["E", "C"], "atoms_that_move_A": [["O", 1.68], ["Si", 1.08]], "O_at_the_top": {"height_A": 0.07, "neighbours_A": {"Si": [1.69]}, "next_atom_beyond_those_A": 2.04, "Voronoi_volume_A3": 15.6}, "levels": {"r²SCAN": {"highest_filled": {"eV": -0.21, "share_near_the_defect": 0.13}, "lowest_empty": {"eV": 0.6, "share_near_the_defect": 0.54}}, "HSE06": {"highest_filled": {"eV": -0.2, "share_near_the_defect": 0.13}, "lowest_empty": {"eV": 0.99, "share_near_the_defect": 0.53}}}, "top_over_its_two_ends_eV": {"r²SCAN": [0.77, 1.96]}, "top_over_the_lowest_form_eV": {"r²SCAN": 3.46}}], "lowest_route_along_[-111]": {"hops_in_a_repeat": 5, "repeat_A": {"[-111]": 3.14, "[1-45]": 5.88}, "highest_hop": 4, "migration_barrier_eV": {"r²SCAN": 3.46, "HSE06": 3.57, "DD-PBE0": 3.26, "PBEsol": 2.82}}, "lowest_route_along_[1-45]": {"hops_in_a_repeat": 5, "repeat_A": {"[-111]": 3.14, "[1-45]": 5.88}, "highest_hop": 4, "migration_barrier_eV": {"r²SCAN": 3.46, "HSE06": 3.57, "DD-PBE0": 3.26, "PBEsol": 2.82}}}], "result": {"along [-111]": {"migration_barrier_eV": {"r²SCAN": 3.46, "HSE06": 3.57, "DD-PBE0": 3.26, "PBEsol": 2.82}}, "along [1-45]": {"migration_barrier_eV": {"r²SCAN": 3.46, "HSE06": 3.57, "DD-PBE0": 3.26, "PBEsol": 2.82}}, "segregation_energy_eV_negative_if_bound": {"r²SCAN": -1.42, "HSE06": -1.45, "DD-PBE0": -1.37, "PBEsol": -1.27}, "easiest_top_over_the_lowest_state_in_the_perfect_crystal_eV": {"r²SCAN": 2.04, "HSE06": 2.12, "DD-PBE0": 1.89, "PBEsol": 1.55}, "log10_rates": {"about": "The common logarithm of (kT/h) exp(−E/kT), per second, with that migration barrier as E. The prefactor is assumed, and entropies and correlation are left out, so it may be off by a few powers of ten. It's for a defect that is already there.", "at_400_C": {"easiest direction": {"r²SCAN": -12.8, "HSE06": -13.6, "DD-PBE0": -11.3, "PBEsol": -8.0, "spread": 5.6}}, "at_1000_C": {"easiest direction": {"r²SCAN": -0.3, "HSE06": -0.7, "DD-PBE0": 0.5, "PBEsol": 2.3, "spread": 3.0}}}}, "structures": {"of": "O as an interstitial, at the boundary, relaxed in r²SCAN", "cell_A": [[12.5729, -5.8805, 0.0], [3.1432, 11.7609, 0.0], [0.0, 0.0, 30.6674]], "boundary_at_z_A": 15.33, "symbols": "Si Si Si Si Si Si Si Si Si Si Si Si Si Si Si Si Si Si Si Si Si Si Si Si Si Si Si Si Si Si Si Si Si Si Si Si Si Si Si Si Si Si Si Si Si Si Si Si Si Si Si Si Si Si Si Si Si Si Si Si Si Si Si Si Si Si Si Si Si Si Si Si Si Si Si Si Si Si Si Si Si Si Si Si Si Si Si Si Si Si Si Si Si Si Si Si Si Si Si Si Si Si Si Si Si Si Si Si Si Si Si Si Si Si Si Si Si Si Si Si Si Si Si Si Si Si Si Si Si Si Si Si Si Si Si Si Si Si Si Si Si Si Si Si Si Si Si Si Si Si Si Si Si Si Si Si Si Si Si Si Si Si Si Si Si Si Si Si Si Si Si Si Si Si Si Si Si Si Si Si Si Si Si Si Si Si Si Si Si Si Si Si Si Si Si Si Si Si Si Si Si Si Si Si Si Si Si Si Si Si Si Si Si Si Si Si Si Si Si Si Si Si Si Si Si Si Si Si Si Si Si Si Si Si Si Si Si Si Si Si Si Si Si Si Si Si Si Si Si Si Si Si O", "lowest_form_A": [[3.54, 4.11, 0.16], [2.74, 6.13, 0.96], [0.42, 6.31, 1.09], [0.44, 2.55, 1.24], [-0.37, 8.4, 1.69], [2.58, 3.0, 29.02], [0.3, 2.9, 29.39], [0.38, 6.83, 29.52], [2.65, 7.54, 29.79], [2.7, 9.84, 30.5], [12.96, 4.11, 0.16], [12.17, 6.13, 0.96], [9.85, 6.31, 1.09], [9.87, 2.55, 1.24], [9.06, 8.4, 1.69], [12.01, 3.0, 29.02], [9.72, 2.9, 29.39], [9.81, 6.83, 29.52], [12.08, 7.54, 29.79], [12.13, 9.84, 30.5], [9.82, 9.99, 0.16], [9.02, 12.01, 0.96], [6.7, 12.19, 1.09], [6.73, 8.43, 1.24], [5.92, 14.28, 1.69], [8.86, 8.88, 29.02], [6.58, 8.78, 29.39], [6.67, 12.71, 29.52], [8.94, 13.42, 29.79], [8.99, 15.72, 30.5], [3.51, 10.38, 2.04], [-0.45, 4.5, 2.21], [-0.32, 0.8, 2.72], [3.64, 6.7, 2.99], [2.76, 8.8, 3.61], [0.41, 8.83, 3.81], [0.41, 5.0, 4.37], [2.78, 5.05, 4.43], [0.44, 1.23, 4.97], [-0.37, 7.09, 5.15], [3.58, 9.23, 5.77], [-0.35, 3.31, 5.8], [2.78, 11.33, 6.48], [3.57, 5.46, 6.59], [2.78, 7.57, 7.25], [0.42, 7.52, 7.32], [0.43, 3.73, 7.98], [2.79, 3.75, 8.0], [-2.72, 5.84, 8.72], [-0.36, 5.82, 8.74], [-0.36, 2.06, 9.42], [3.57, 8.0, 9.41], [3.57, 4.18, 10.17], [2.77, 10.09, 10.15], [2.8, 6.31, 10.84], [0.44, 6.23, 10.92], [-0.38, 8.34, 11.56], [0.42, 2.46, 11.6], [-0.4, 4.54, 12.35], [3.57, 10.53, 12.32], [3.61, 6.76, 12.99], [-0.33, 0.85, 13.16], [0.54, 8.76, 13.65], [2.84, 8.85, 13.75], [2.77, 4.95, 14.18], [0.5, 4.21, 14.46], [0.45, 1.9, 15.16], [-0.36, 7.66, 15.5], [0.42, 5.62, 16.29], [2.74, 5.47, 16.43], [2.72, 9.23, 16.86], [3.51, 3.37, 17.02], [-0.36, 1.38, 17.39], [3.61, 7.22, 17.65], [3.48, 11.0, 18.21], [-0.49, 5.06, 18.33], [0.39, 2.97, 18.96], [2.74, 2.93, 19.15], [2.73, 6.73, 19.78], [0.36, 6.7, 19.8], [2.71, 10.55, 20.42], [3.52, 4.65, 20.53], [-0.42, 2.53, 21.13], [3.51, 8.45, 21.18], [0.37, 0.45, 21.9], [-0.42, 6.29, 21.95], [0.37, 4.18, 22.62], [2.73, 4.22, 22.69], [2.72, 8.03, 23.35], [0.36, 8.0, 23.37], [5.87, 5.92, 24.07], [3.51, 5.94, 24.1], [3.51, 9.71, 24.78], [-0.42, 3.76, 24.79], [-0.42, 7.56, 25.55], [0.38, 1.69, 25.61], [0.35, 5.42, 26.24], [2.71, 5.52, 26.28], [3.51, 3.42, 26.93], [2.74, 9.3, 26.95], [3.56, 7.22, 27.69], [-0.41, 1.27, 27.83], [-0.44, 4.96, 28.42], [3.48, 10.9, 28.52], [12.94, 10.39, 2.04], [8.98, 4.5, 2.21], [9.11, 0.8, 2.73], [13.07, 6.7, 2.99], [12.19, 8.8, 3.62], [9.84, 8.83, 3.81], [9.84, 5.0, 4.37], [12.21, 5.06, 4.44], [9.86, 1.22, 4.99], [9.06, 7.09, 5.15], [13.0, 9.23, 5.78], [9.08, 3.31, 5.8], [12.21, 11.32, 6.51], [13.0, 5.47, 6.59], [12.21, 7.58, 7.27], [9.86, 7.52, 7.32], [9.86, 3.73, 7.98], [12.21, 3.77, 8.01], [6.72, 5.84, 8.72], [9.08, 5.82, 8.75], [9.06, 2.05, 9.42], [13.0, 8.01, 9.44], [12.99, 4.2, 10.18], [12.21, 10.08, 10.25], [12.23, 6.34, 10.9], [9.88, 6.24, 10.93], [9.08, 8.34, 11.58], [9.83, 2.45, 11.59], [9.03, 4.54, 12.34], [12.99, 10.49, 12.48], [13.02, 6.8, 13.08], [9.1, 0.86, 13.18], [9.99, 8.76, 13.69], [12.28, 8.86, 14.06], [12.2, 4.94, 14.18], [9.93, 4.22, 14.46], [9.9, 1.92, 15.17], [9.03, 7.65, 15.49], [9.84, 5.62, 16.29], [12.16, 5.45, 16.42], [12.14, 9.21, 16.57], [12.93, 3.36, 17.05], [9.07, 1.37, 17.38], [13.02, 7.26, 17.55], [12.9, 10.96, 18.07], [8.94, 5.05, 18.33], [9.81, 2.96, 18.97], [12.15, 2.93, 19.17], [12.17, 6.76, 19.71], [9.8, 6.7, 19.78], [12.15, 10.54, 20.34], [12.94, 4.68, 20.51], [9.0, 2.53, 21.14], [12.93, 8.45, 21.15], [9.79, 0.44, 21.86], [9.01, 6.29, 21.94], [9.8, 4.18, 22.62], [12.15, 4.24, 22.68], [12.15, 8.03, 23.33], [9.8, 8.0, 23.36], [15.3, 5.93, 24.1], [12.94, 5.94, 24.1], [12.94, 9.71, 24.77], [9.01, 3.76, 24.79], [9.02, 7.56, 25.54], [9.81, 1.68, 25.59], [9.78, 5.42, 26.24], [12.13, 5.52, 26.28], [12.94, 3.42, 26.92], [12.17, 9.3, 26.94], [12.99, 7.22, 27.69], [9.02, 1.27, 27.82], [8.98, 4.96, 28.42], [12.91, 10.9, 28.51], [9.79, 16.27, 2.04], [5.84, 10.38, 2.21], [5.97, 6.68, 2.73], [9.93, 12.58, 2.99], [9.05, 14.68, 3.61], [6.7, 14.71, 3.81], [6.7, 10.87, 4.36], [9.07, 10.94, 4.44], [6.72, 7.1, 4.99], [5.92, 12.96, 5.14], [9.86, 15.11, 5.78], [5.94, 9.19, 5.8], [9.07, 17.2, 6.51], [9.86, 11.35, 6.6], [9.07, 13.46, 7.27], [6.71, 13.4, 7.31], [6.72, 9.61, 7.98], [9.08, 9.65, 8.02], [3.58, 11.74, 8.67], [5.94, 11.7, 8.74], [5.93, 7.93, 9.42], [9.86, 13.88, 9.44], [9.86, 10.08, 10.2], [9.06, 15.96, 10.24], [9.1, 12.23, 10.9], [6.74, 12.13, 10.92], [5.93, 14.22, 11.58], [6.71, 8.34, 11.59], [5.89, 10.42, 12.32], [9.85, 16.37, 12.48], [9.88, 12.68, 13.09], [5.96, 6.74, 13.16], [6.86, 14.65, 13.69], [9.14, 14.74, 14.06], [9.04, 10.81, 14.18], [6.76, 10.11, 14.46], [6.72, 7.8, 15.17], [5.9, 13.54, 15.5], [6.68, 11.5, 16.29], [9.01, 11.33, 16.43], [8.99, 15.09, 16.57], [9.8, 9.23, 17.02], [5.93, 7.25, 17.39], [9.88, 13.14, 17.54], [9.76, 16.83, 18.08], [5.8, 10.94, 18.35], [6.68, 8.84, 18.97], [9.03, 8.81, 19.15], [9.03, 12.65, 19.71], [6.67, 12.59, 19.79], [9.0, 16.42, 20.34], [9.81, 10.55, 20.5], [5.87, 8.41, 21.14], [9.79, 14.33, 21.15], [6.65, 6.32, 21.86], [5.87, 12.18, 21.95], [6.66, 10.06, 22.62], [9.02, 10.12, 22.67], [9.01, 13.91, 23.34], [6.65, 13.87, 23.38], [12.15, 11.8, 24.07], [9.79, 11.82, 24.1], [9.8, 15.59, 24.78], [5.87, 9.64, 24.79], [5.87, 13.43, 25.56], [6.67, 7.56, 25.59], [6.64, 11.3, 26.25], [8.99, 11.4, 26.27], [9.8, 9.3, 26.92], [9.02, 15.18, 26.95], [9.84, 13.1, 27.69], [5.88, 7.15, 27.82], [5.84, 10.84, 28.42], [9.77, 16.78, 28.51], [15.83, 3.44, 15.29]], "top_of_the_easiest_route_A": [[3.54, 4.11, 0.16], [2.74, 6.13, 0.96], [0.42, 6.31, 1.09], [0.44, 2.55, 1.24], [-0.37, 8.4, 1.69], [2.58, 3.0, 29.02], [0.3, 2.9, 29.39], [0.38, 6.83, 29.52], [2.65, 7.54, 29.79], [2.7, 9.84, 30.5], [12.96, 4.11, 0.16], [12.17, 6.13, 0.96], [9.85, 6.31, 1.09], [9.87, 2.55, 1.24], [9.06, 8.4, 1.69], [12.01, 3.0, 29.02], [9.72, 2.9, 29.39], [9.81, 6.83, 29.52], [12.08, 7.54, 29.79], [12.13, 9.84, 30.5], [9.82, 9.99, 0.16], [9.02, 12.01, 0.96], [6.7, 12.19, 1.09], [6.73, 8.43, 1.24], [5.92, 14.28, 1.69], [8.86, 8.88, 29.02], [6.58, 8.78, 29.39], [6.67, 12.71, 29.52], [8.94, 13.42, 29.79], [8.99, 15.72, 30.5], [3.51, 10.38, 2.04], [-0.44, 4.5, 2.21], [-0.31, 0.8, 2.73], [3.65, 6.7, 2.99], [2.77, 8.79, 3.62], [0.42, 8.83, 3.81], [0.43, 4.99, 4.37], [2.8, 5.05, 4.44], [0.45, 1.21, 4.99], [-0.35, 7.08, 5.15], [3.59, 9.23, 5.78], [-0.32, 3.3, 5.8], [2.8, 11.32, 6.5], [3.6, 5.46, 6.6], [2.8, 7.57, 7.27], [0.45, 7.52, 7.32], [0.48, 3.71, 7.98], [2.84, 3.76, 8.03], [-2.69, 5.83, 8.73], [-0.33, 5.79, 8.72], [-0.32, 2.05, 9.43], [3.59, 7.99, 9.43], [3.66, 4.19, 10.21], [2.8, 10.07, 10.23], [2.84, 6.32, 10.88], [0.48, 6.19, 10.89], [-0.35, 8.28, 11.5], [0.47, 2.47, 11.59], [-0.38, 4.53, 12.34], [3.55, 10.48, 12.45], [3.64, 6.76, 13.05], [-0.27, 0.88, 13.14], [0.59, 8.55, 13.57], [2.88, 8.8, 13.99], [2.79, 4.94, 14.2], [0.52, 4.22, 14.45], [0.46, 1.93, 15.16], [-0.38, 7.61, 15.48], [0.43, 5.6, 16.3], [2.76, 5.51, 16.44], [2.47, 9.45, 16.4], [3.51, 3.4, 17.03], [-0.39, 1.4, 17.36], [3.5, 7.44, 17.47], [3.39, 10.97, 18.03], [-0.52, 5.06, 18.33], [0.36, 2.97, 18.95], [2.71, 2.94, 19.14], [2.71, 6.8, 19.65], [0.34, 6.69, 19.8], [2.67, 10.54, 20.31], [3.47, 4.7, 20.47], [-0.45, 2.53, 21.12], [3.46, 8.46, 21.12], [0.33, 0.43, 21.84], [-0.45, 6.29, 21.95], [0.34, 4.18, 22.62], [2.69, 4.25, 22.65], [2.69, 8.03, 23.32], [0.34, 8.0, 23.36], [5.84, 5.93, 24.06], [3.48, 5.95, 24.08], [3.49, 9.71, 24.76], [-0.44, 3.76, 24.78], [-0.44, 7.56, 25.54], [0.36, 1.68, 25.59], [0.33, 5.42, 26.24], [2.69, 5.52, 26.26], [3.49, 3.42, 26.92], [2.72, 9.3, 26.94], [3.55, 7.22, 27.68], [-0.42, 1.27, 27.82], [-0.45, 4.96, 28.42], [3.48, 10.9, 28.51], [12.94, 10.38, 2.04], [8.99, 4.5, 2.21], [9.12, 0.8, 2.74], [13.08, 6.7, 2.99], [12.2, 8.79, 3.63], [9.85, 8.82, 3.81], [9.86, 4.99, 4.37], [12.23, 5.05, 4.44], [9.88, 1.22, 5.0], [9.08, 7.08, 5.16], [13.03, 9.22, 5.8], [9.09, 3.3, 5.8], [12.24, 11.32, 6.52], [13.02, 5.46, 6.6], [12.24, 7.57, 7.29], [9.88, 7.52, 7.33], [9.88, 3.72, 7.99], [12.24, 3.76, 8.02], [6.76, 5.83, 8.74], [9.11, 5.81, 8.76], [9.09, 2.05, 9.43], [13.04, 8.0, 9.47], [13.02, 4.19, 10.19], [12.23, 10.07, 10.26], [12.27, 6.33, 10.92], [9.92, 6.25, 10.94], [9.1, 8.34, 11.59], [9.87, 2.45, 11.6], [9.23, 4.55, 12.44], [13.0, 10.5, 12.5], [13.1, 6.83, 13.09], [9.11, 0.88, 13.18], [10.0, 8.76, 13.69], [12.29, 8.86, 14.07], [12.78, 4.84, 14.25], [10.24, 4.24, 14.59], [9.9, 1.93, 15.19], [8.99, 7.69, 15.48], [9.75, 5.68, 16.31], [12.03, 5.42, 16.58], [12.1, 9.24, 16.57], [12.81, 3.29, 17.1], [9.05, 1.38, 17.39], [12.99, 7.28, 17.53], [12.88, 10.96, 18.08], [8.87, 5.07, 18.35], [9.74, 2.96, 18.99], [12.06, 2.9, 19.22], [12.11, 6.76, 19.7], [9.74, 6.72, 19.79], [12.11, 10.54, 20.33], [12.91, 4.67, 20.49], [8.94, 2.53, 21.15], [12.9, 8.46, 21.13], [9.76, 0.44, 21.85], [8.97, 6.3, 21.94], [9.76, 4.19, 22.61], [12.12, 4.24, 22.66], [12.12, 8.03, 23.32], [9.76, 8.0, 23.36], [15.27, 5.92, 24.06], [12.91, 5.94, 24.09], [12.92, 9.71, 24.76], [8.99, 3.76, 24.78], [8.99, 7.56, 25.54], [9.79, 1.69, 25.59], [9.76, 5.42, 26.24], [12.12, 5.52, 26.27], [12.93, 3.42, 26.92], [12.15, 9.3, 26.94], [12.98, 7.22, 27.68], [9.02, 1.27, 27.82], [8.98, 4.96, 28.42], [12.91, 10.9, 28.51], [9.8, 16.26, 2.04], [5.84, 10.38, 2.21], [5.98, 6.68, 2.74], [9.94, 12.58, 2.99], [9.06, 14.67, 3.62], [6.71, 14.7, 3.81], [6.72, 10.87, 4.37], [9.09, 10.93, 4.45], [6.74, 7.1, 5.0], [5.93, 12.96, 5.15], [9.88, 15.11, 5.79], [5.95, 9.18, 5.81], [9.1, 17.2, 6.52], [9.88, 11.34, 6.6], [9.09, 13.45, 7.28], [6.74, 13.4, 7.32], [6.74, 9.61, 7.99], [9.1, 9.64, 8.03], [3.59, 11.72, 8.71], [5.96, 11.7, 8.75], [5.95, 7.93, 9.43], [9.88, 13.88, 9.45], [9.88, 10.08, 10.21], [9.16, 15.96, 10.3], [9.11, 12.22, 10.91], [6.75, 12.12, 10.93], [5.98, 14.23, 11.59], [6.72, 8.34, 11.6], [5.88, 10.42, 12.33], [9.99, 16.38, 12.57], [9.89, 12.69, 13.1], [6.0, 6.73, 13.18], [6.88, 14.66, 13.69], [9.17, 14.74, 14.08], [9.05, 10.82, 14.19], [6.77, 10.13, 14.45], [6.69, 7.84, 15.18], [5.9, 13.57, 15.5], [6.67, 11.53, 16.29], [8.99, 11.34, 16.43], [8.98, 15.1, 16.58], [9.76, 9.25, 17.03], [5.84, 7.28, 17.37], [9.86, 13.14, 17.55], [9.69, 16.87, 18.07], [5.72, 10.94, 18.3], [6.63, 8.86, 18.94], [8.97, 8.82, 19.15], [8.98, 12.65, 19.7], [6.6, 12.59, 19.76], [8.95, 16.43, 20.33], [9.77, 10.56, 20.49], [5.82, 8.42, 21.11], [9.73, 14.34, 21.15], [6.61, 6.33, 21.85], [5.83, 12.18, 21.93], [6.63, 10.07, 22.6], [8.98, 10.12, 22.66], [8.96, 13.91, 23.33], [6.61, 13.88, 23.35], [12.13, 11.8, 24.06], [9.76, 11.83, 24.09], [9.77, 15.59, 24.76], [5.85, 9.64, 24.78], [5.85, 13.44, 25.54], [6.64, 7.57, 25.58], [6.62, 11.3, 26.24], [8.98, 11.4, 26.27], [9.78, 9.3, 26.92], [9.01, 15.19, 26.94], [9.83, 13.1, 27.68], [5.87, 7.15, 27.82], [5.84, 10.84, 28.42], [9.76, 16.79, 28.51], [1.42, 10.9, 15.41]]}, "run_times": ["search for forms and paths on the learned potential PET-MAD, 3 runs (217 to 253 atoms): 45 to 9,153 s each on 16 vCPUs (AMD EPYC, AMD EPYC 9755).", "r²SCAN relaxations of forms, paths and saddles in the DFT code, 38 runs (253 atoms): 20 to 596 s each on one H100.", "search for forms and paths on the learned potential PET-MAD, 33 runs (217 to 253 atoms): 3 to 4,005 s each on 8 vCPUs (AMD EPYC, AMD EPYC 9755, Intel Xeon).", "force constants on the learned potential PET-MAD, from which DFT's optimiser starts, 12 runs (253 atoms): 89 to 540 s each on 8 vCPUs (AMD EPYC 9755).", "r²SCAN single point, with a search for lower electronic states, in the DFT code, 10 runs (217 to 253 atoms): 19 to 57 s each on one H100.", "HSE06 stresses of the perfect crystal, for its lattice, in the DFT code (2 atoms): 7 s on 16 vCPUs (AMD EPYC).", "HSE06 single point, with a search for lower electronic states, in the DFT code, 4 runs (217 to 253 atoms): 47 to 64 s each on one H100.", "r²SCAN electronic permittivity of the perfect crystal (2 atoms): 3 s on 16 vCPUs (AMD EPYC).", "DD-PBE0 stresses of the perfect crystal, for its lattice, in the DFT code (2 atoms): 12 s on 16 vCPUs (AMD EPYC).", "DD-PBE0 single point, with a search for lower electronic states, in the DFT code, 4 runs (217 to 253 atoms): 56 to 74 s each on one H100.", "PBEsol stresses of the perfect crystal, for its lattice, in the DFT code (2 atoms): 3 s on 16 vCPUs (AMD EPYC).", "PBEsol single point, with a search for lower electronic states, in the DFT code, 4 runs (216 to 253 atoms): 14 to 17 s each on one H100.", "r²SCAN single point, with a search for lower electronic states, in the DFT code (252 atoms): 653 s on 16 vCPUs (AMD EPYC 9755).", "PBEsol single point, with a search for lower electronic states, in the DFT code (252 atoms): 437 s on 16 vCPUs (AMD EPYC 9755).", "r²SCAN band edges of the perfect crystal (2 atoms): 3 s on 16 vCPUs (AMD EPYC).", "HSE06 band edges of the perfect crystal (2 atoms): 4 s on 16 vCPUs (AMD EPYC).", "DD-PBE0 band edges of the perfect crystal (2 atoms): 6 s on 16 vCPUs (AMD EPYC).", "PBEsol band edges of the perfect crystal (2 atoms): 3 s on 16 vCPUs (AMD EPYC).", "r²SCAN relaxations of forms, paths and saddles in the DFT code, 6 runs (217 atoms): 401 to 16,465 s each on 16 vCPUs (AMD EPYC 9755, Intel Xeon 6975P-C, Intel Xeon Platinum 8488C).", "r²SCAN relaxations of forms, paths and saddles in the DFT code (217 atoms): 8,094 s on 32 vCPUs (AMD EPYC 9755).", "r²SCAN single point, with a search for lower electronic states, in the DFT code (216 atoms): 17 s on one H200.", "HSE06 single point, with a search for lower electronic states, in the DFT code (216 atoms): 42 s on one H200.", "DD-PBE0 single point, with a search for lower electronic states, in the DFT code (216 atoms): 54 s on one H200."]}